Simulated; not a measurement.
{"formula": "MgMnF4", "space_group": "P2_1/c", "property": "lattice thermal conductivity", "of": {"temperature_K": 600}, "method": {"name": "the phonons' Boltzmann equation with three-phonon, four-phonon and isotope scattering but none by spins, and wave-like tunnelling between branches, on forces from r²SCAN+U", "program": "The DFT code, phono3py 4.13 and FourPhonon 1.3, with our own scripts for the force constants", "known_error": "In our tests near 300 K, some in PBEsol, crystals that were too anharmonic for this method or had imaginary modes came out at 0.3 to 4 times the measured value."}, "notes": ["The crystal is taken as perfectly ordered, and any mixing of its elements on one kind of site, as in a solid solution, would usually lower the conductivity, and greatly if their masses differ widely.", "The forces are those of the antiferromagnetic state that was calculated, at 0 K. Heat that the spins carry is left out, and so is their scattering of phonons. That scattering would lower the lattice's part, above all where the spins are disordered. In our test at 300 K, MnF₂, MnO and MnTe, and NiO and Fe₂O₃ with a U, came out at 0.7 to 1.4 times their measured conductivities, but Cr₂O₃ at 3.4 times.", "An element's sites are numbered in the order in which the structure lists them.", "Wavevectors q are in the reciprocal axes of the conventional cell.", "The remaining notes are on the crystal's structure and ground state.", "In our tests on five chlorides and bromides, the gap in r²SCAN with a U was up to 1.5 eV too narrow. We have tested no fluoride, whose gap may be several eV too narrow.", "r²SCAN+U can choose the wrong magnetic order, or give one to a crystal that really has none."], "caution": "Some of these results are doubtful; see the notes after them.", "structure": {"cell": {"a": 5.688, "b": 4.787, "c": 5.672, "beta": 111.6}, "sites": [["Mg", "2a", 0, 0, 0], ["Mn", "2d", 0.5, 0, 0.5], ["F", "4e", 0.1367, 0.2054, 0.3331], ["F", "4e", 0.3374, 0.6767, 0.6328]], "relaxed_in": "r²SCAN+U (U = 1.7 eV on Mn)", "starting_structure": "a calculated one from the Alexandria database"}, "values": {"conductivity_W_per_m_K": null}, "ground_state": {"method": "r²SCAN+U", "program": "dft", "energy_above_hull_meV_per_atom": 7, "magnetic_order": "antiferromagnetic"}, "notes_on_the_results": {"notes": ["The conductivity isn't settled, since in displacements as large as thermal motion's at 600 K the cubic forces are 30.2% of the harmonic ones, and we trust force constants of the lattice at rest only up to 30%. Its phonons' widths are on average 5.7% of their frequencies. The fitted force constants give no imaginary phonon.", "The solution itself came to 3.29 W/(m K), as a mean over directions. That and the figures below may be far off, and count as no values. In our tests, crystals that were too anharmonic mostly came out at 0.4 to 0.9 times their measured conductivities, but CuI at 4 times. The force constants were fitted to the forces in 58 randomly displaced supercells, with Born charges found by perturbation theory with PBEsol+U, on the crystal as relaxed in that, with a U of 3.9 eV on Mn.", "By direction, the solution came to 3.05 W/(m K) along a, 2.94 along b and 3.53 along c, and its principal values are 2.92, 2.94 and 4.01. The lowest lies 20° from a.", "The heat capacity is 3.31 MJ/(m³ K). In displacements as large as classical thermal motion's, the cubic forces are 30% of the harmonic ones. The strongest bonds set that figure, which says little of a loosely held atom. Over all the modes, most of which carry little heat, the phonons' widths are on average 5.7% of their frequencies. Four-phonon collisions make 20% of the scattering of those that carry the heat.", "Half of the heat is carried by phonons below 85 cm⁻¹, and nine tenths below 268, in a spectrum that reaches 576. Half is carried by free paths of over 5.3 nm, in modes that hold 2.1% of the heat capacity. Half is carried by phonons that are faster than 2.9 km/s, and half by those that live longer than 1.7 ps. These medians follow whichever modes still carry the heat, so more scattering can raise them.", "By frequency, in steps of 50 cm⁻¹ from zero, the shares of the heat are 26, 31, 15, 10, 7, 3, 3 and 2%, with 3% above 400. By branch, counted from the lowest at each wavevector, the first 6 carry 27, 19, 12, 5, 3 and 4%, and the other 30 together 30%.", "These are the 8 modes with the largest shares of the heat on this mesh of 729 wavevectors, each with its number of equivalent wavevectors, its frequency, speed and lifetime, and their joint share: branch 3 at q = (0, 0, 1/9), ×2, 47 cm⁻¹, 6.8 km/s, 7.2 ps, 1.8%; branch 3 at q = (1/9, 0, 0), ×2, 47 cm⁻¹, 6.8 km/s, 6.4 ps, 1.6%; branch 1 at q = (0, 1/9, 1/9), ×4, 30 cm⁻¹, 3.5 km/s, 12 ps, 1.4%; branch 1 at q = (1/9, 0, 0), ×2, 23 cm⁻¹, 3.2 km/s, 26 ps, 1.4%; branch 1 at q = (0, 0, 1/9), ×2, 23 cm⁻¹, 3.2 km/s, 26 ps, 1.4%; branch 1 at q = (1/9, 1/9, 0), ×4, 30 cm⁻¹, 3.6 km/s, 10 ps, 1.3%; branch 3 at q = (0, 1/9, 0), ×2, 46 cm⁻¹, 5.8 km/s, 5.9 ps, 1.3%; branch 1 at q = (0, 1/9, 0), ×2, 26 cm⁻¹, 3.3 km/s, 18 ps, 1.3%. The modes nearest Γ also stand for the longer waves that the mesh misses, so their shares, and those of the lowest frequencies, depend on the mesh. The four-phonon rates are sampled at random, so the lifetime and share of a mode that is scattered mostly that way can be far off.", "It would be 21% higher without four-phonon scattering, the same with one isotope of each element, and the same by relaxation times, which treat every collision as resisting the flow. Tunnelling between modes gives 24% of it, or 0.79 W/(m K), which is left out of the shares of the heat above. Our own correction for the longest sound waves, which phono3py's mesh samples poorly, gives 7% of the conductivity. In grains of 100 nm, whose walls scatter every phonon, it is 3.00 W/(m K), or 91% as much. That includes 0.79 W/(m K) of tunnelling, which was calculated again with the walls' scattering added to the modes' widths. Of the heat in those grains, tunnelling aside, half is carried below 96 cm⁻¹ and nine tenths below 289, and the lowest three branches carry 53%. With tunnelling, the conductivity within such a grain is 2.76 W/(m K) along a, 2.68 along b and 3.23 along c. Tunnelling isn't calculated again for the mean values without four-phonon scattering and with one isotope of each element, but is held at 0.79 W/(m K).", "By the fitted force constants, the lowest optical mode at Γ is 69 cm⁻¹, with 100% of its kinetic energy on F (55% on F1 and 45% on F2); and the lowest mode of the waves that double the cell, at q = (1/2, 1/2, 1/2), is 68 cm⁻¹, with 66% of its kinetic energy on Mn and 24% on F (15% on F2). A mode can be low because its atoms are heavy, so these shares needn't show which atom is held most loosely.", "At 600 K its phonons are strongly damped. Heat then also shifts their frequencies, which is left out, and can change the value by a third or more.", "A separate calculation of its harmonic spectrum, by frozen waves, found no imaginary mode at its own wavevectors."]}, "run_times": {"this_property": ["Drawing of randomly displaced supercells: 2 s on 4 vCPUs (AMD EPYC).", "r²SCAN+U single point, 62 runs (spin-polarised): from 13 s (72 atoms, 4 k-points) to 54 s (120 atoms, 6 k-points) on 16 vCPUs (AMD EPYC), summing to 28 min.", "PBEsol+U single point (24 atoms, 36 k-points, spin-polarised): 16 s on 4 vCPUs (AMD EPYC).", "PBEsol+U single point (24 atoms, 144 k-points, spin-polarised): 13 s on 16 vCPUs (AMD EPYC).", "PBEsol+U relaxation (24 atoms, 36 k-points, spin-polarised, 5 steps): 11 s on 16 vCPUs (AMD EPYC).", "PBEsol+U single point with band energies, 2 runs (24 atoms, 144 k-points, spin-polarised): 28 s (bands at 94 k-points) and 29 s (bands at 18 k-points) on 16 vCPUs.", "PBEsol+U DFPT permittivity and Born charges with their ground state (24 atoms, 36 k-points, further k-points of its own for the field's response, spin-polarised): 28 s on 16 vCPUs (AMD EPYC).", "phono3py and FourPhonon, phonon Boltzmann transport with three-phonon scattering and randomly sampled four-phonon processes, after a fit of force constants to given forces (12 atoms, 729 three-phonon q-points): 5.9 min on 16 vCPUs (Intel Xeon).", "Together these used 9.5 vCPU-hours."]}}